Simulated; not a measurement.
{"formula": "VNi2Ru", "space_group": "P4/mmm", "property": "plasma frequency and Fermi velocity", "method": {"name": "r²SCAN", "program": "The DFT code and BoltzTraP2 26.3.1", "known_error": "In our tests on 28 metals, its plasma frequencies missed the measured ones by 13% in the median and were mostly too high, most of all in the magnets Fe and FeSn, at 1.7 and 2.6 times the measured."}, "notes": ["BoltzTraP2 interpolated the bands from 364 irreducible k-points. The sums over the Fermi surface are at 300 K, without spin–orbit coupling. The plasma frequency is Drude's, unscreened. All electrons are taken to have one mean free path λ, which isn't calculated. Correlations that make electrons heavier are left out.", "These are the figures of the magnetic order that is given, and can change much with that order."], "caution": "The crystal's structure or ground state is in some doubt; see the notes after the results.", "values": {"plasma_frequency_eV": 3.93, "rms_fermi_velocity_1e5_m_per_s": 4.02, "resistivity_times_mean_free_path_1e-16_ohm_m2": 14.3, "lowest_plasma_frequency_eV": 3.33, "highest_plasma_frequency_eV": 4.91, "resistivity_times_mean_free_path_along_best_axis_1e-16_ohm_m2": 9.75, "resistivity_times_mean_free_path_along_worst_axis_1e-16_ohm_m2": 18.6, "spin_polarisation_of_current_percent": -24}, "structure": {"cell": {"a": 3.521, "c": 3.797}, "sites": [["V", "1a", 0, 0, 0], ["Ni", "2e", 0, 0.5, 0.5], ["Ru", "1c", 0.5, 0.5, 0]], "relaxed_in": "r²SCAN", "starting_structure": "a calculated one from the Alexandria database"}, "ground_state": {"method": "r²SCAN", "program": "dft", "energy_above_hull_meV_per_atom": 4, "magnetic_order": "ferrimagnetic"}, "notes_on_the_results": {"notes": ["The plasma frequency is 3.33 eV in the ab plane and 4.91 along c, with a root mean square of 3.93.", "The resistivity times λ is 18.6 × 10⁻¹⁶ Ω m² in the ab plane and 9.75 along c, with a harmonic mean of 14.3.", "The mean plasma frequency is 2.42 eV for the majority spin and 3.09 eV for the minority spin, which add in squares. In these sums the two spins have 0.10 and 0.33 states per eV and atom, with root-mean-square velocities of 5.04 and 3.64 × 10⁵ m/s. With one relaxation time, the current's spin polarisation is 24%, in favour of the minority spin.", "The remaining notes are on the crystal's structure and ground state.", "DFT often gives a metal weak moments that the real one lacks, so this one's may not be real."]}, "run_times": {"this_property": ["r²SCAN single point with band energies (4 atoms, 4,400 k-points, bands at 160 k-points, spin-polarised): 27 s on 4 vCPUs (AMD EPYC).", "r²SCAN single point with band energies, 2 runs (4 atoms, 4,400 k-points, spin-polarised): 10 s (bands at 364 k-points) and 13 s (bands at 320 k-points) on 16 vCPUs (AMD EPYC).", "BoltzTraP2, band interpolation and Boltzmann transport, 2 runs (4 atoms, 14 bands): 12 s (160 irreducible k-points) and 13 s (364 irreducible k-points) on 4 vCPUs (Intel Xeon).", "Together these used 9.6 vCPU-minutes."]}}